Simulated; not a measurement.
{"formula": "Pd8ZnAs2", "space_group": "Cm", "property": "Bader charges", "method": {"name": "r²SCAN, with Bader's analysis of the density", "program": "our DFT code", "known_error": "In our tests on over 100 crystals, our DFT code's and VASP's mean charges of an element differed by 0.01 e in the median, and by about 0.3 e at most, in perchlorates, where our DFT code's match a calculation with all the electrons."}, "notes": ["Sites are numbered by element in the order of the structure's list, and are given only where an element's atoms differ by 0.05 e or more.", "A Bader charge is not an oxidation state: in a salt it's usually smaller, and in an alloy it also counts how the atoms share the space.", "Our own script averages the atoms' charges, and gives any maximum of the density on a bond between two like atoms of a non-metal or metalloid to those atoms.", "Electrons between the atoms, as in an electride, count as an atom's unless the density has a maximum there."], "structure": {"cell": {"a": 6.988, "b": 12.698, "c": 4.691, "beta": 126.24}, "sites": [["Pd", "2a", 0, 0, 0], ["Pd", "2a", 0.2308, 0, 0.7143], ["Pd", "4b", 0.1061, 0.3845, 0.7736], ["Pd", "4b", 0.3854, 0.1941, 0.07], ["Pd", "4b", 0.3965, 0.3322, 0.5457], ["Zn", "2a", 0.6357, 0, 0.3062], ["As", "4b", 0.1756, 0.1607, 0.3593]], "relaxed_in": "r²SCAN", "starting_structure": "a calculated one from the Alexandria database"}, "values": {"mean_charges_e": {"Pd": -0.12, "Zn": 0.54, "As": 0.21}, "charges_of_unlike_sites_e": {"Pd1": -0.14, "Pd2": -0.16, "Pd3": -0.13, "Pd4": -0.09, "Pd5": -0.11}, "mean_basin_volumes_Å3": {"Pd": 16.0, "Zn": 12.0, "As": 14.2}}, "ground_state": {"method": "r²SCAN", "program": "our DFT code", "energy_above_hull_meV_per_atom": 47, "magnetic_order": "none"}, "run_times": {"this_property": ["Our DFT code, r²SCAN single point with Bader charges (11 atoms, 528 k-points): 29 s on 16 vCPUs (AMD EPYC)."]}}